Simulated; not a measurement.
{"formula": "BaP10", "space_group": "Cmc2_1", "property": "point defect", "of": {"defect": "N on P's site", "site": ["P", "4a", 0, 0.1879, 0.5779]}, "method": {"name": "HSE06 supercell at one k-point, with the atoms held where r²SCAN left them after a search in PBEsol, and corrected for its size", "program": "VASP 6.6.1, with our DFT code for the band gap and the permittivities, and pydefect 0.10.1 for the correction", "known_error": "This sort of defect wasn't checked systematically, but donors' levels deeper than 0.1 eV were 0.3 eV from measured ones on average, and anion vacancies' 0.5 eV."}, "notes": ["An electron that might trap itself beside it wasn't sought. Only the nearest neighbours are listed, so longer bonds may be left out.", "The remaining notes are on the crystal's structure and ground state.", "The gap in r²SCAN is typically 20 to 30% too narrow, by our tests."], "caution": "Some of these results are doubtful; see the notes after them.", "values": {"host_band_gap_eV": 1.95, "stable_charges": [0], "transition_levels": []}, "structure": {"cell": {"a": 6.485, "b": 12.864, "c": 12.119}, "sites": [["Ba", "4a", 0, 0.1868, 0], ["P", "4a", 0, 0.0682, 0.4482], ["P", "4a", 0, 0.0907, 0.726], ["P", "4a", 0, 0.1879, 0.5779], ["P", "4a", 0, 0.3901, 0.4005], ["P", "4a", 0, 0.4087, 0.2234], ["P", "4a", 0, 0.4471, 0.9404], ["P", "8b", 0.2453, 0.3746, 0.8409], ["P", "8b", 0.2496, 0.0228, 0.1906]], "relaxed_in": "r²SCAN", "starting_structure": "a calculated one from the Materials Project"}, "ground_state": {"method": "r²SCAN", "program": "our DFT code", "energy_above_hull_meV_per_atom": 0, "magnetic_order": "none"}, "notes_on_the_results": {"notes": ["Charges from +2 to −2 were calculated, in a supercell of 66 atoms whose images lie 11.7 Å apart. There, at one mean-value k-point, away from Γ, VASP relaxed 19 defect structures with PBEsol, and then, with r²SCAN, the best at each charge that the defect held. A relaxation stops, often at its first step in the second functional, once it is predicted to gain under 4 meV more in the first or 8 meV in the second, and that gain is counted. One that runs out of steps may have up to 50 meV left. The size correction (after Kumagai and Oba) uses a static permittivity of 10.1 to 14.3 by axis. Of three sites it is on the one that is lowest at a charge of 0, by 0.07 and 0.34 eV in PBEsol. Its other charges were started only there, and on another site its levels may differ. Of the eight sites that P has, only three were calculated.", "VASP then ran HSE06 on two of the defect's structures and on the perfect cell, with the atoms held. Those are the states that were stable in r²SCAN or might become so, and the hybrid hasn't tested any other charge. The valence-band top is the perfect cell's highest level, moved by r²SCAN's step from its k-point to the true top, and the gap of 1.9 eV is HSE06's by our DFT code.", "The defect is neutral at every Fermi level, with no level found in the gap. No positive state was found to be stable in the gap (though the crossing (+1/0) lies only 0.07 eV inside the valence band). No negative state was found to be stable in the gap.", "Counting from the valence-band top, the study from r²SCAN's energies, in the same gap, has no level in the gap.", "At a charge of 0, it has 2 P at 1.64 to 1.67 Å, where P had 2 P at 2.19 Å, and lies 0.7 Å off the site."]}, "run_times": {"this_property": ["Our DFT code, r²SCAN single point (22 atoms, 24 k-points): 17 s on 4 vCPUs (Intel Xeon 6975P-C).", "Our DFT code, HSE06 single point with band energies (22 atoms, 75 k-points, bands at 5 k-points): 7.6 min on 32 vCPUs (Intel Xeon).", "Our DFT code, r²SCAN single point with band energies (22 atoms, 75 k-points, bands at 4 k-points): 14 s on 4 vCPUs (AMD EPYC 9R45).", "Our DFT code, r²SCAN DFPT Γ-point phonons, permittivity and Born charges with their ground state (22 atoms, 48 k-points, further k-points of its own for the field's response): 2.4 min on 16 vCPUs (AMD EPYC).", "pydefect, finite-size charge corrections, 19 runs: 2 to 3 s each on 4 vCPUs, summing to 41 s.", "Its runs, timed or not, include those on the perfect crystal, and the semilocal search for the defect's structures."]}}